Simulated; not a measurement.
{"material": "V on AlGaN₂(000-1)", "family": "contacts to nitride semiconductors", "design": {"semiconductor": "AlGaN2", "face": "(000-1)", "contact": "V"}, "name": "V on AlGaN₂(000-1)", "semiconductor": "AlGaN2", "semiconductor_face": "(000-1)", "contact": "V", "contact_structure": "bcc", "contact_space_group": "Im-3m", "spin": "none, so any magnetic order is left out", "terminating_element": null, "segregated_element": null, "method": "Periodic cells of alternating semiconductor and contact, each with two interfaces and its own orientation of the contact, which takes the strain. The learned potential PET-MAD chose each cell's endings and arrangement. Our DFT code then relaxed all but the semiconductor's middle in r²SCAN (PAW, 480 eV). A barrier joins r²SCAN's Fermi level to the bulk's HSE06 band edges through the electrostatic potential in that middle, with spin–orbit coupling in the valence edge. It is the named face's, and the interface energy is the mean of that face's and the opposite one's. The interface energy is against the bulk semiconductor and the strained contact, whose strain energy is the learned potential's, at the chemical potentials given, which are in the middle of any range that is left free, and against the pure element for any added atoms. That with no reservoir has each cell at the potentials that favour it least, of those that the two crystals allow with the difference between the two mixed elements held as given. A relaxation has settled once its forces are under 0.12 eV/Å and the next step promises under 0.03 eV, or once they are under 0.35 eV/Å and two steps have gained under 0.03 eV.", "check_against_measurements": {"summary": "This method failed its comparison with measurements on such contacts. Against published electron barriers of 13 contacts on GaN and AlN, it was 1.16 eV off (root mean square), though studies of n-type and p-type layers differ by more than that among themselves. Within one study, the difference between two contacts was 1.00 eV off, which is worse than the 0.42 eV of predicting none. AlGaN₂, BN, most compounds and interface energies are unchecked. That comparison came before the search was made to favour stoichiometric faces, and a rerun of most of its cases was still worse than predicting none. The calculated gaps of GaN and AlN are 3.15 and 5.61 eV, against a measured 3.43 (Liu et al., MRS Proceedings) and 6.02 (Physical Review B 82, 075208, 2010). So these values are this method's, and aren't known to be a real contact's.", "properties": {}}, "notes": ["across this face the ordered alloy is a stack of pure planes, and each face is tried with only three of its four endings, so which parent compound's layer the contact meets, and a surplus of up to a plane, needn't be a preference", "on this polar face the barrier is rough, as the potential's slope in the semiconductor's middle is followed in a straight line to the face", "every interface is clean and at 0 K; the search lets the outer 3 to 4 Å of each crystal mix, which for a reactive metal can take up most or all of the contact, as that may be only 11 Å thick", "the search is short and can miss the lowest arrangement, and the barriers have no image lowering or band bending", "the k-mesh is shifted to leave out the zone's centre, so states at a band's very edge aren't sampled; a negative barrier means that the Fermi level lies in the band, and its size is rough", "VASP supplied the band edges' small steps from the k-mesh to the true extrema, and the spin–orbit shift", "the two mixed elements' chemical potentials differ as the energies of formation of AlN and GaN do, or as nearly as the contact allows", "in choosing the cells, any more or less N than a stoichiometric face has was priced at whichever end of the semiconductor's range of chemical potentials favours it least", "AlGaN₂ is an ordered crystal, which stands for the alloy with equal parts", "the search could add or remove outer atoms, so the element that meets the contact needn't be the one that usually ends this face"], "caution": "Some of these results are doubtful; see the notes after them.", "electron_barrier_eV": 1.55, "hole_barrier_eV": 2.63, "hse06_band_gap_eV": 4.18, "interface_energy_J_per_m2": -0.42, "interface_energy_with_no_reservoir_J_per_m2": 0.37, "values_are": "means over the cells", "cells_without_a_result": 0, "barrier_standard_error_eV": 0.33, "barrier_standard_error_is": "from these cells' scatter", "chemical_potentials_against_the_elements_eV": {"Al": -2.6, "Ga": -0.65, "N": -0.65, "V": 0.0}, "cells": [{"contact_face": "(211)", "contact_strains_percent": [5.5, -6.8], "area_angstrom2": 42.8, "formula": "Al20Ga20N47V39", "electron_barrier_eV": 1.98, "hole_barrier_eV": 2.2, "interface_energy_J_per_m2": -0.7, "rough_electron_barrier_at_the_opposite_face_eV": 1.55, "k_mesh": [6, 4, 1], "largest_force_eV_per_angstrom": 0.12, "relaxation_settled": true, "thickest_mixed_layer_angstrom": 1.7, "contact_atoms": 39, "contact_atoms_over_3.6_angstrom_from_the_semiconductors": 8, "structure_from_the_learned_potential": {"lattice_angstrom": [[4.718, 2.724, 0.0], [-6.291, 5.448, 0.0], [1.235, 2.192, 33.852]], "species": ["V", "V", "V", "V", "N", "N", "V", "V", "V", "V", "N", "V", "V", "N", "N", "V", "Ga", "Ga", "Ga", "Ga", "N", "N", "N", "N", "N", "Ga", "Al", "Al", "Al", "Al", "Al", "N", "N", "N", "N", "N", "Ga", "Ga", "Ga", "Ga", "Ga", "N", "N", "N", "N", "N", "Al", "Al", "Al", "Al", "Al", "N", "N", "N", "N", "N", "Ga", "Ga", "Ga", "Ga", "Ga", "N", "N", "N", "N", "N", "Al", "Al", "Al", "Al", "Al", "N", "N", "N", "N", "N", "Ga", "Ga", "Ga", "Ga", "Ga", "N", "N", "N", "N", "N", "Al", "Al", "Al", "Al", "Al", "N", "N", "N", "N", "N", "V", "V", "V", "V", "N", "N", "V", "V", "V", "V", "V", "V", "V", "V", "V", "V", "V", "V", "V", "V", "V", "V", "V", "V", "V", "V", "V", "V", "V", "V"], "cartesian_positions_angstrom": [[-3.209, 3.597, -12.793], [-0.782, 4.997, -12.731], [0.771, 1.638, -12.612], [3.378, 2.574, -12.61], [-3.853, 6.466, -11.902], [-1.046, 1.604, -11.899], [1.758, 4.296, -11.442], [-4.839, 4.826, -11.437], [-0.952, 3.306, -11.044], [-2.331, 5.697, -11.044], [-2.955, 3.746, -10.812], [1.714, 2.153, -10.315], [-0.42, 0.406, -10.313], [0.549, 3.676, -9.864], [-1.261, 6.806, -9.861], [0.257, 5.595, -9.945], [-4.783, 6.343, -8.046], [3.104, 3.579, -8.045], [0.052, 3.555, -7.905], [-1.613, 6.439, -7.903], [-0.025, 5.433, -7.379], [-1.552, 2.698, -7.317], [-3.157, 5.476, -7.318], [1.586, 2.702, -7.223], [-0.012, 0.022, -7.221], [-3.098, 3.658, -7.842], [-3.152, 5.463, -5.381], [-1.562, 2.708, -5.381], [-0.009, 5.441, -5.396], [-0.0, 0.013, -5.35], [1.585, 2.715, -5.351], [-4.713, 6.352, -4.801], [-3.15, 3.628, -4.864], [-1.57, 6.35, -4.836], [3.145, 3.636, -4.801], [-0.003, 3.634, -4.836], [-4.718, 6.356, -2.846], [-3.145, 3.632, -2.846], [-1.573, 6.356, -2.846], [3.145, 3.632, -2.846], [0.0, 3.632, -2.846], [-3.145, 5.448, -2.178], [-1.573, 2.724, -2.178], [0.0, 5.448, -2.178], [0.0, 0.0, -2.178], [1.573, 2.724, -2.178], [-3.145, 5.448, -0.286], [-1.573, 2.724, -0.286], [0.0, 5.448, -0.286], [0.0, 0.0, -0.286], [1.573, 2.724, -0.286], [-4.718, 6.356, 0.286], [-3.145, 3.632, 0.286], [-1.573, 6.356, 0.286], [3.145, 3.632, 0.286], [0.0, 3.632, 0.286], [-4.718, 6.356, 2.252], [-3.145, 3.632, 2.252], [-1.573, 6.356, 2.252], [3.145, 3.632, 2.252], [0.0, 3.632, 2.252], [-3.145, 5.448, 2.919], [-1.573, 2.724, 2.919], [0.0, 5.448, 2.919], [0.0, 0.0, 2.919], [1.573, 2.724, 2.919], [-3.147, 5.451, 4.799], [-1.568, 2.721, 4.807], [0.002, 5.448, 4.809], [-0.001, 0.004, 4.811], [1.576, 2.723, 4.808], [-4.716, 6.354, 5.402], [-3.14, 3.638, 5.382], [-1.578, 6.356, 5.384], [3.142, 3.629, 5.405], [0.002, 3.629, 5.39], [-3.121, 3.648, 7.326], [-0.002, 3.617, 7.345], [-1.583, 6.36, 7.326], [-4.71, 6.363, 7.358], [3.127, 3.626, 7.367], [-1.578, 2.72, 8.028], [0.008, 5.467, 7.956], [-6.282, 5.44, 8.013], [1.552, 2.718, 8.06], [-3.138, 5.45, 8.065], [0.046, 5.488, 9.786], [-1.539, 2.664, 9.922], [-0.01, 0.039, 9.868], [-3.135, 5.428, 9.955], [1.556, 2.772, 9.972], [3.145, 3.582, 10.472], [-0.06, 3.727, 10.454], [-1.53, 6.321, 10.546], [-3.121, 3.603, 10.515], [-4.715, 6.347, 10.546], [-0.751, 4.642, 12.159], [-2.01, 7.169, 12.266], [-2.929, 3.254, 12.446], [-4.643, 6.361, 12.491], [-0.229, 0.77, 13.037], [0.888, 4.263, 13.041], [2.566, 3.522, 13.472], [-0.056, 2.576, 13.597], [-4.552, 4.294, 13.825], [-2.218, 5.597, 13.867], [0.51, 4.888, 14.88], [-6.2, 5.646, 14.928], [-1.882, 3.503, 14.958], [-3.852, 6.992, 14.979], [0.701, 2.778, 16.176], [-3.657, 4.799, 16.238], [3.062, 4.145, 16.153], [-1.292, 6.163, 16.261], [-5.41, 6.114, 17.466], [1.316, 5.355, 17.457], [-3.043, 7.485, 17.445], [-1.04, 3.997, 17.438], [-0.441, 6.668, 18.671], [1.487, 3.246, 18.752], [-2.784, 5.312, 18.663], [-0.87, 1.881, 18.748], [-0.25, 4.505, 20.035], [-4.524, 6.562, 19.919], [-2.578, 3.191, 19.919], [-2.224, 7.923, 20.035]]}, "structure_relaxed_in_r2scan": {"lattice_angstrom": [[4.718, 2.724, 0.0], [-6.291, 5.448, 0.0], [1.092, 2.102, 33.818]], "species": ["V", "V", "V", "V", "N", "N", "V", "V", "V", "V", "N", "V", "V", "N", "N", "V", "Ga", "Ga", "Ga", "Ga", "N", "N", "N", "N", "N", "Ga", "Al", "Al", "Al", "Al", "Al", "N", "N", "N", "N", "N", "Ga", "Ga", "Ga", "Ga", "Ga", "N", "N", "N", "N", "N", "Al", "Al", "Al", "Al", "Al", "N", "N", "N", "N", "N", "Ga", "Ga", "Ga", "Ga", "Ga", "N", "N", "N", "N", "N", "Al", "Al", "Al", "Al", "Al", "N", "N", "N", "N", "N", "Ga", "Ga", "Ga", "Ga", "Ga", "N", "N", "N", "N", "N", "Al", "Al", "Al", "Al", "Al", "N", "N", "N", "N", "N", "V", "V", "V", "V", "N", "N", "V", "V", "V", "V", "V", "V", "V", "V", "V", "V", "V", "V", "V", "V", "V", "V", "V", "V", "V", "V", "V", "V", "V", "V"], "cartesian_positions_angstrom": [[-3.114, 3.652, -12.744], [-0.7, 5.04, -12.702], [0.841, 1.697, -12.642], [3.459, 2.612, -12.646], [-3.792, 6.499, -11.936], [-0.99, 1.643, -11.928], [1.832, 4.252, -11.492], [-4.829, 4.912, -11.491], [-0.844, 3.337, -11.071], [-2.248, 5.785, -11.082], [-2.836, 3.813, -10.729], [1.78, 2.166, -10.35], [-0.388, 0.455, -10.35], [0.616, 3.753, -9.847], [-1.159, 6.833, -9.849], [0.293, 5.619, -10.189], [-4.811, 6.372, -8.066], [3.115, 3.546, -8.064], [0.058, 3.58, -7.912], [-1.59, 6.433, -7.912], [-0.038, 5.427, -7.302], [-1.568, 2.7, -7.354], [-3.164, 5.465, -7.356], [1.58, 2.712, -7.2], [-0.007, 0.012, -7.198], [-3.147, 3.631, -7.885], [-3.161, 5.456, -5.415], [-1.572, 2.707, -5.414], [-0.016, 5.439, -5.383], [-0.003, 0.012, -5.352], [1.581, 2.715, -5.353], [-4.711, 6.35, -4.788], [-3.151, 3.629, -4.844], [-1.584, 6.348, -4.812], [3.143, 3.641, -4.788], [-0.012, 3.626, -4.812], [-4.718, 6.356, -2.846], [-3.145, 3.632, -2.846], [-1.573, 6.356, -2.846], [3.145, 3.632, -2.846], [0.0, 3.632, -2.846], [-3.145, 5.448, -2.178], [-1.573, 2.724, -2.178], [0.0, 5.448, -2.178], [0.0, 0.0, -2.178], [1.573, 2.724, -2.178], [-3.145, 5.448, -0.286], [-1.573, 2.724, -0.286], [0.0, 5.448, -0.286], [0.0, 0.0, -0.286], [1.573, 2.724, -0.286], [-4.718, 6.356, 0.286], [-3.145, 3.632, 0.286], [-1.573, 6.356, 0.286], [3.145, 3.632, 0.286], [0.0, 3.632, 0.286], [-4.718, 6.356, 2.252], [-3.145, 3.632, 2.252], [-1.573, 6.356, 2.252], [3.145, 3.632, 2.252], [0.0, 3.632, 2.252], [-3.145, 5.448, 2.919], [-1.573, 2.724, 2.919], [0.0, 5.448, 2.919], [0.0, 0.0, 2.919], [1.573, 2.724, 2.919], [-3.138, 5.453, 4.806], [-1.56, 2.723, 4.818], [0.011, 5.449, 4.816], [0.008, 0.007, 4.819], [1.584, 2.727, 4.818], [-4.703, 6.358, 5.39], [-3.13, 3.642, 5.375], [-1.567, 6.358, 5.376], [3.154, 3.632, 5.398], [0.012, 3.634, 5.384], [-3.102, 3.654, 7.332], [0.018, 3.626, 7.354], [-1.561, 6.363, 7.33], [-4.685, 6.369, 7.358], [3.149, 3.628, 7.382], [-1.557, 2.727, 8.002], [0.031, 5.477, 7.948], [-6.251, 5.443, 7.988], [1.57, 2.72, 8.037], [-3.114, 5.457, 8.048], [0.073, 5.497, 9.8], [-1.507, 2.671, 9.92], [0.026, 0.039, 9.863], [-3.108, 5.434, 9.961], [1.581, 2.787, 9.979], [3.185, 3.585, 10.402], [-0.039, 3.736, 10.428], [-1.512, 6.337, 10.549], [-3.08, 3.611, 10.509], [-4.678, 6.365, 10.532], [-0.762, 4.708, 12.161], [-2.052, 7.186, 12.287], [-3.015, 3.188, 12.444], [-4.818, 6.247, 12.476], [-0.363, 0.786, 13.056], [0.83, 4.206, 13.023], [2.477, 3.53, 13.558], [-0.138, 2.564, 13.6], [-4.604, 4.25, 13.834], [-2.301, 5.582, 13.889], [0.412, 4.866, 14.897], [-6.282, 5.573, 14.932], [-1.965, 3.484, 14.955], [-3.958, 6.937, 14.99], [0.622, 2.746, 16.15], [-3.73, 4.757, 16.276], [2.989, 4.102, 16.151], [-1.361, 6.124, 16.297], [-5.478, 6.067, 17.452], [1.236, 5.32, 17.455], [-3.119, 7.424, 17.418], [-1.126, 3.966, 17.43], [-0.515, 6.618, 18.621], [1.405, 3.202, 18.704], [-2.859, 5.278, 18.639], [-0.949, 1.836, 18.702], [-0.323, 4.468, 19.982], [-4.601, 6.509, 19.878], [-2.657, 3.144, 19.871], [-2.292, 7.876, 19.976]]}}, {"contact_face": "(211)", "contact_strains_percent": [5.5, -6.8], "area_angstrom2": 42.8, "formula": "Al20Ga20N47V42", "electron_barrier_eV": 1.79, "hole_barrier_eV": 2.4, "interface_energy_J_per_m2": -0.49, "rough_electron_barrier_at_the_opposite_face_eV": 1.14, "depth_of_the_deepest_atom_whose_bonding_differs_from_the_bulks_angstrom": 5.1, "k_mesh": [6, 4, 1], "largest_force_eV_per_angstrom": 0.11, "relaxation_settled": true, "thickest_mixed_layer_angstrom": 1.4, "contact_atoms": 42, "contact_atoms_over_3.6_angstrom_from_the_semiconductors": 14, "structure_from_the_learned_potential": {"lattice_angstrom": [[4.718, 2.724, 0.0], [-6.291, 5.448, 0.0], [-5.84, 2.293, 35.09]], "species": ["V", "V", "V", "V", "V", "V", "V", "V", "V", "V", "V", "V", "N", "N", "N", "N", "N", "V", "V", "Ga", "N", "N", "N", "N", "N", "Ga", "Ga", "Ga", "Ga", "Al", "Al", "Al", "Al", "Al", "N", "N", "N", "N", "N", "Ga", "Ga", "Ga", "Ga", "Ga", "N", "N", "N", "N", "N", "Al", "Al", "Al", "Al", "Al", "N", "N", "N", "N", "N", "Ga", "Ga", "Ga", "Ga", "Ga", "N", "N", "N", "N", "N", "Al", "Al", "Al", "Al", "Al", "N", "N", "N", "N", "N", "Ga", "Ga", "Ga", "Ga", "Ga", "N", "N", "N", "N", "N", "Al", "Al", "Al", "Al", "Al", "N", "N", "N", "N", "N", "V", "V", "V", "V", "N", "N", "V", "V", "V", "V", "V", "V", "V", "V", "V", "V", "V", "V", "V", "V", "V", "V", "V", "V", "V", "V", "V", "V", "V", "V"], "cartesian_positions_angstrom": [[0.308, 1.407, -13.942], [2.692, 2.764, -13.861], [-1.679, 4.84, -13.946], [-4.032, 3.499, -13.876], [0.158, 3.615, -13.055], [-2.2, 2.251, -13.038], [1.999, 0.302, -12.492], [4.523, 1.391, -12.487], [-1.859, 4.131, -11.221], [0.532, 5.498, -11.196], [1.998, 2.977, -11.202], [-0.395, 1.613, -11.236], [0.068, 3.555, -11.057], [1.467, 1.162, -10.803], [-1.315, 5.955, -10.787], [-2.286, 2.196, -11.12], [3.593, 2.889, -9.916], [0.832, -0.51, -10.146], [3.211, 0.784, -10.067], [-3.169, 3.776, -8.033], [-3.5, 4.217, -9.919], [-1.594, 8.195, -7.163], [1.611, 2.72, -7.315], [-1.61, 2.71, -7.439], [0.018, 5.475, -7.308], [0.017, 3.631, -7.709], [-1.681, 6.35, -7.855], [3.201, 3.563, -8.089], [-4.646, 6.266, -7.88], [-3.138, 5.44, -5.355], [-1.593, 2.705, -5.43], [0.006, 5.462, -5.383], [-0.005, 0.017, -5.321], [1.597, 2.724, -5.383], [-4.702, 6.363, -4.818], [-3.139, 3.622, -4.841], [-1.564, 6.354, -4.818], [3.135, 3.648, -4.813], [-0.01, 3.623, -4.891], [-4.718, 6.356, -2.846], [-3.145, 3.632, -2.846], [-1.573, 6.356, -2.846], [3.145, 3.632, -2.846], [0.0, 3.632, -2.846], [-3.145, 5.448, -2.178], [-1.573, 2.724, -2.178], [0.0, 5.448, -2.178], [0.0, 0.0, -2.178], [1.573, 2.724, -2.178], [-3.145, 5.448, -0.286], [-1.573, 2.724, -0.286], [0.0, 5.448, -0.286], [0.0, 0.0, -0.286], [1.573, 2.724, -0.286], [-4.718, 6.356, 0.286], [-3.145, 3.632, 0.286], [-1.573, 6.356, 0.286], [3.145, 3.632, 0.286], [0.0, 3.632, 0.286], [-4.718, 6.356, 2.252], [-3.145, 3.632, 2.252], [-1.573, 6.356, 2.252], [3.145, 3.632, 2.252], [0.0, 3.632, 2.252], [-3.145, 5.448, 2.919], [-1.573, 2.724, 2.919], [0.0, 5.448, 2.919], [0.0, 0.0, 2.919], [1.573, 2.724, 2.919], [-3.142, 5.443, 4.802], [-1.574, 2.728, 4.808], [0.002, 5.447, 4.808], [0.003, -0.0, 4.806], [1.57, 2.728, 4.805], [-4.709, 6.357, 5.381], [-3.149, 3.63, 5.41], [-1.574, 6.352, 5.392], [3.145, 3.634, 5.38], [-0.004, 3.635, 5.406], [-4.686, 6.364, 7.32], [3.143, 3.638, 7.319], [-1.578, 6.346, 7.336], [-0.017, 3.643, 7.365], [-3.156, 3.625, 7.371], [-6.269, 5.46, 7.956], [1.572, 2.73, 8.007], [-1.58, 2.705, 8.044], [-3.14, 5.442, 8.059], [-0.024, 5.463, 8.069], [-6.219, 5.483, 9.787], [1.556, 2.754, 9.871], [-1.574, 2.646, 9.922], [-0.067, 5.511, 9.961], [-3.12, 5.414, 9.949], [3.185, 3.527, 10.48], [-0.022, 3.636, 10.436], [1.613, 0.946, 10.491], [-3.13, 3.581, 10.513], [-1.648, 6.474, 10.554], [3.392, 2.095, 11.91], [-0.14, 3.857, 12.323], [1.269, 0.899, 12.436], [-3.046, 3.21, 12.443], [-1.677, 4.654, 12.962], [4.468, 2.65, 13.361], [-0.798, 6.366, 13.438], [-1.101, 1.716, 13.616], [-3.3, 5.216, 13.737], [1.3, 3.037, 13.782], [3.108, 1.908, 14.774], [-1.349, 3.905, 14.816], [1.034, 5.252, 14.882], [0.688, 0.508, 15.034], [-1.525, 6.003, 16.129], [2.806, 4.025, 16.136], [-3.881, 4.639, 16.155], [0.426, 2.662, 16.161], [4.547, 2.723, 17.376], [-2.152, 3.422, 17.404], [2.205, 1.376, 17.361], [0.211, 4.766, 17.392], [-0.397, 2.206, 18.63], [-2.312, 5.509, 18.66], [1.951, 3.578, 18.656], [-4.673, 4.155, 18.635], [-0.575, 4.303, 20.021], [3.766, 2.279, 19.754], [-2.94, 2.953, 20.02], [1.411, 0.918, 19.766]]}, "structure_relaxed_in_r2scan": {"lattice_angstrom": [[4.718, 2.724, 0.0], [-6.291, 5.448, 0.0], [-5.748, 2.286, 35.146]], "species": ["V", "V", "V", "V", "V", "V", "V", "V", "V", "V", "V", "V", "N", "N", "N", "N", "N", "V", "V", "Ga", "N", "N", "N", "N", "N", "Ga", "Ga", "Ga", "Ga", "Al", "Al", "Al", "Al", "Al", "N", "N", "N", "N", "N", "Ga", "Ga", "Ga", "Ga", "Ga", "N", "N", "N", "N", "N", "Al", "Al", "Al", "Al", "Al", "N", "N", "N", "N", "N", "Ga", "Ga", "Ga", "Ga", "Ga", "N", "N", "N", "N", "N", "Al", "Al", "Al", "Al", "Al", "N", "N", "N", "N", "N", "Ga", "Ga", "Ga", "Ga", "Ga", "N", "N", "N", "N", "N", "Al", "Al", "Al", "Al", "Al", "N", "N", "N", "N", "N", "V", "V", "V", "V", "N", "N", "V", "V", "V", "V", "V", "V", "V", "V", "V", "V", "V", "V", "V", "V", "V", "V", "V", "V", "V", "V", "V", "V", "V", "V"], "cartesian_positions_angstrom": [[0.217, 1.392, -14.061], [2.588, 2.763, -13.936], [-1.79, 4.871, -14.052], [-4.143, 3.516, -13.929], [0.096, 3.633, -13.216], [-2.282, 2.278, -13.144], [1.942, 0.351, -12.524], [4.462, 1.443, -12.519], [-1.958, 4.18, -11.24], [0.475, 5.53, -11.202], [1.942, 3.01, -11.213], [-0.465, 1.59, -11.264], [-0.002, 3.577, -11.363], [1.407, 1.172, -10.836], [-1.394, 6.01, -10.845], [-2.343, 2.232, -11.208], [3.521, 2.918, -9.893], [0.745, -0.494, -10.142], [3.134, 0.806, -10.068], [-3.197, 3.721, -7.988], [-3.568, 4.254, -9.858], [-1.568, 8.194, -7.188], [1.582, 2.743, -7.281], [-1.6, 2.734, -7.411], [-0.017, 5.473, -7.273], [0.022, 3.666, -8.098], [-1.682, 6.334, -7.872], [3.173, 3.58, -8.041], [-4.671, 6.346, -7.904], [-3.14, 5.435, -5.348], [-1.57, 2.723, -5.458], [0.002, 5.438, -5.395], [-0.004, 0.014, -5.344], [1.574, 2.744, -5.398], [-4.703, 6.364, -4.805], [-3.139, 3.622, -4.821], [-1.57, 6.353, -4.801], [3.139, 3.652, -4.806], [-0.011, 3.626, -4.822], [-4.718, 6.356, -2.846], [-3.145, 3.632, -2.846], [-1.573, 6.356, -2.846], [3.145, 3.632, -2.846], [0.0, 3.632, -2.846], [-3.145, 5.448, -2.178], [-1.573, 2.724, -2.178], [0.0, 5.448, -2.178], [0.0, 0.0, -2.178], [1.573, 2.724, -2.178], [-3.145, 5.448, -0.286], [-1.573, 2.724, -0.286], [0.0, 5.448, -0.286], [0.0, 0.0, -0.286], [1.573, 2.724, -0.286], [-4.718, 6.356, 0.286], [-3.145, 3.632, 0.286], [-1.573, 6.356, 0.286], [3.145, 3.632, 0.286], [0.0, 3.632, 0.286], [-4.718, 6.356, 2.252], [-3.145, 3.632, 2.252], [-1.573, 6.356, 2.252], [3.145, 3.632, 2.252], [0.0, 3.632, 2.252], [-3.145, 5.448, 2.919], [-1.573, 2.724, 2.919], [0.0, 5.448, 2.919], [0.0, 0.0, 2.919], [1.573, 2.724, 2.919], [-3.138, 5.441, 4.811], [-1.574, 2.728, 4.818], [0.001, 5.444, 4.817], [0.001, -0.003, 4.815], [1.575, 2.724, 4.814], [-4.707, 6.351, 5.366], [-3.15, 3.628, 5.402], [-1.57, 6.35, 5.384], [3.147, 3.635, 5.374], [0.001, 3.631, 5.39], [-4.682, 6.353, 7.322], [3.149, 3.628, 7.331], [-1.572, 6.338, 7.349], [-0.013, 3.641, 7.363], [-3.152, 3.625, 7.38], [-6.26, 5.451, 7.936], [1.568, 2.719, 7.968], [-1.575, 2.703, 8.011], [-3.136, 5.439, 8.05], [-0.013, 5.455, 8.053], [-6.226, 5.462, 9.797], [1.558, 2.746, 9.856], [-1.564, 2.629, 9.909], [-0.06, 5.513, 9.975], [-3.106, 5.43, 9.977], [3.177, 3.515, 10.393], [-0.019, 3.634, 10.408], [1.606, 0.944, 10.48], [-3.117, 3.577, 10.497], [-1.625, 6.469, 10.538], [3.33, 2.157, 11.971], [-0.187, 3.789, 12.306], [1.288, 0.912, 12.441], [-2.912, 3.24, 12.421], [-1.654, 4.672, 12.961], [4.518, 2.67, 13.38], [-0.792, 6.347, 13.461], [-1.072, 1.702, 13.702], [-3.272, 5.218, 13.751], [1.337, 3.067, 13.802], [3.107, 1.909, 14.803], [-1.314, 3.903, 14.844], [1.07, 5.255, 14.884], [0.732, 0.483, 15.058], [-1.481, 5.989, 16.116], [2.831, 4.044, 16.154], [-3.836, 4.62, 16.168], [0.473, 2.665, 16.187], [4.568, 2.718, 17.363], [-2.104, 3.436, 17.432], [2.224, 1.365, 17.346], [0.262, 4.765, 17.416], [-0.376, 2.203, 18.638], [-2.312, 5.519, 18.631], [1.979, 3.556, 18.647], [-4.666, 4.148, 18.608], [-0.564, 4.31, 20.001], [3.767, 2.268, 19.694], [-2.928, 2.968, 20.003], [1.424, 0.917, 19.696]]}}, {"contact_face": "(110)", "contact_strains_percent": [2.8, -3.6], "area_angstrom2": 68.5, "formula": "Al32Ga32N73V77", "electron_barrier_eV": 0.9, "hole_barrier_eV": 3.29, "interface_energy_J_per_m2": -0.08, "rough_electron_barrier_at_the_opposite_face_eV": 1.88, "k_mesh": [4, 4, 1], "largest_force_eV_per_angstrom": 0.092, "relaxation_settled": true, "thickest_mixed_layer_angstrom": 1.2, "contact_atoms": 77, "contact_atoms_over_3.6_angstrom_from_the_semiconductors": 39, "structure_from_the_learned_potential": {"lattice_angstrom": [[6.291, 0.0, 0.0], [0.0, 10.896, 0.0], [-1.338, -0.371, 36.377]], "species": ["V", "V", "V", "V", "V", "V", "V", "V", "V", "V", "V", "V", "V", "V", "N", "V", "V", "V", "V", "V", "V", "N", "N", "N", "V", "N", "N", "N", "N", "V", "Ga", "Ga", "Ga", "Ga", "N", "Ga", "N", "N", "Ga", "N", "N", "N", "N", "Ga", "N", "Ga", "Al", "Al", "Al", "Al", "Al", "Al", "Al", "Al", "N", "N", "N", "N", "N", "N", "N", "N", "Ga", "Ga", "Ga", "Ga", "Ga", "Ga", "Ga", "Ga", "N", "N", "N", "N", "N", "N", "N", "N", "Al", "Al", "Al", "Al", "Al", "Al", "Al", "Al", "N", "N", "N", "N", "N", "N", "N", "N", "Ga", "Ga", "Ga", "Ga", "Ga", "Ga", "Ga", "Ga", "N", "N", "N", "N", "N", "N", "N", "N", "Al", "Al", "Al", "Al", "Al", "Al", "Al", "Al", "N", "N", "N", "N", "N", "N", "N", "N", "Ga", "Ga", "Ga", "Ga", "Ga", "Ga", "Ga", "Ga", "N", "N", "N", "N", "N", "N", "N", "N", "Al", "Al", "Al", "Al", "Al", "Al", "Al", "Al", "N", "N", "N", "N", "N", "N", "N", "N", "V", "V", "V", "V", "V", "V", "V", "V", "V", "V", "V", "N", "V", "V", "V", "V", "V", "V", "V", "V", "V", "V", "V", "V", "V", "V", "V", "V", "V", "V", "V", "V", "V", "V", "V", "V", "V", "V", "V", "V", "V", "V", "V", "V", "V", "V", "V", "V", "V", "V", "V", "V", "V", "V", "V", "V"], "cartesian_positions_angstrom": [[4.086, 10.464, -13.444], [0.179, 0.576, -13.238], [1.853, 9.492, -13.29], [2.401, 1.533, -13.222], [0.683, 3.515, -13.148], [3.536, 7.545, -13.117], [5.235, 5.533, -13.079], [1.224, 6.554, -13.083], [4.688, 2.503, -13.122], [2.968, 4.495, -13.046], [5.78, 8.653, -13.047], [4.698, 11.266, -11.221], [2.37, 10.904, -11.135], [1.353, 8.444, -11.097], [4.613, 2.257, -11.179], [1.042, 4.722, -11.007], [4.819, 4.128, -10.932], [3.11, 6.291, -11.01], [5.674, 6.941, -11.014], [0.251, 2.065, -10.918], [2.787, 2.517, -10.79], [5.828, 9.082, -11.069], [1.249, 6.591, -10.827], [2.919, 4.424, -10.892], [3.931, 8.862, -10.822], [1.578, 1.218, -9.824], [0.043, 3.715, -9.816], [2.287, 9.453, -9.794], [4.288, 7.02, -9.772], [0.33, 10.444, -9.811], [0.0, 3.628, -7.921], [4.637, 6.44, -7.961], [3.062, 9.146, -7.971], [1.676, 1.007, -7.875], [0.08, 10.901, -7.368], [4.764, 0.859, -8.182], [6.203, 5.478, -7.311], [4.745, 2.662, -7.322], [1.552, 6.322, -7.62], [3.15, 5.387, -7.328], [3.21, 10.935, -7.291], [4.622, 8.213, -7.224], [1.57, 8.144, -7.229], [3.189, 3.558, -8.038], [1.596, 2.798, -7.245], [6.244, 8.997, -7.828], [6.247, 5.442, -5.362], [1.575, 8.183, -5.325], [0.019, 0.011, -5.416], [1.585, 2.741, -5.358], [3.161, 5.412, -5.369], [4.685, 8.189, -5.34], [3.176, 10.913, -5.388], [4.727, 2.692, -5.407], [4.698, 6.361, -4.817], [-0.009, 9.085, -4.83], [4.746, 0.897, -4.822], [-0.008, 3.634, -4.83], [1.566, 6.334, -4.859], [3.129, 9.099, -4.801], [1.586, 0.913, -4.839], [3.168, 3.62, -4.815], [4.718, 6.356, -2.846], [0.0, 9.08, -2.846], [4.718, 0.908, -2.846], [0.0, 3.632, -2.846], [1.573, 6.356, -2.846], [3.145, 9.08, -2.846], [1.573, 0.908, -2.846], [3.145, 3.632, -2.846], [6.291, 5.448, -2.178], [1.573, 8.172, -2.178], [0.0, 0.0, -2.178], [1.573, 2.724, -2.178], [3.145, 5.448, -2.178], [4.718, 8.172, -2.178], [3.145, 10.896, -2.178], [4.718, 2.724, -2.178], [6.291, 5.448, -0.286], [1.573, 8.172, -0.286], [0.0, 0.0, -0.286], [1.573, 2.724, -0.286], [3.145, 5.448, -0.286], [4.718, 8.172, -0.286], [3.145, 10.896, -0.286], [4.718, 2.724, -0.286], [4.718, 6.356, 0.286], [0.0, 9.08, 0.286], [4.718, 0.908, 0.286], [0.0, 3.632, 0.286], [1.573, 6.356, 0.286], [3.145, 9.08, 0.286], [1.573, 0.908, 0.286], [3.145, 3.632, 0.286], [4.718, 6.356, 2.252], [0.0, 9.08, 2.252], [4.718, 0.908, 2.252], [0.0, 3.632, 2.252], [1.573, 6.356, 2.252], [3.145, 9.08, 2.252], [1.573, 0.908, 2.252], [3.145, 3.632, 2.252], [6.291, 5.448, 2.919], [1.573, 8.172, 2.919], [0.0, 0.0, 2.919], [1.573, 2.724, 2.919], [3.145, 5.448, 2.919], [4.718, 8.172, 2.919], [3.145, 10.896, 2.919], [4.718, 2.724, 2.919], [6.292, 5.45, 4.8], [1.574, 8.172, 4.8], [-0.001, 0.001, 4.794], [1.576, 2.726, 4.8], [3.147, 5.45, 4.803], [4.721, 8.172, 4.801], [3.146, 10.894, 4.797], [4.718, 2.725, 4.799], [4.721, 6.358, 5.399], [0.002, 9.087, 5.4], [4.716, 0.903, 5.401], [0.0, 3.63, 5.391], [1.571, 6.359, 5.399], [3.146, 9.08, 5.401], [1.57, 0.903, 5.396], [3.147, 3.632, 5.4], [1.567, 0.907, 7.329], [-0.002, 3.625, 7.329], [0.004, 9.093, 7.337], [4.708, 0.907, 7.338], [3.149, 9.082, 7.339], [1.567, 6.357, 7.343], [4.725, 6.356, 7.344], [3.155, 3.639, 7.345], [1.573, 2.712, 8.016], [4.726, 2.707, 8.032], [3.142, 5.463, 8.028], [0.001, 5.431, 8.036], [4.733, 8.186, 8.031], [1.568, 8.19, 8.038], [3.13, 0.004, 8.052], [6.286, 0.012, 8.071], [1.605, 2.756, 9.855], [4.719, 2.723, 9.895], [4.728, 8.164, 9.883], [0.011, 5.416, 9.904], [1.596, 8.182, 9.888], [3.156, 5.463, 9.898], [3.111, 10.872, 9.904], [6.257, 0.042, 9.918], [3.176, 3.641, 10.405], [4.749, 6.367, 10.46], [1.536, 6.384, 10.489], [3.181, 9.073, 10.509], [0.009, 3.558, 10.554], [4.65, 0.858, 10.619], [0.011, 9.124, 10.619], [1.566, 0.917, 10.673], [4.879, 9.733, 12.236], [0.236, 7.766, 12.323], [3.424, 3.703, 12.38], [4.328, 6.565, 12.405], [1.143, 2.365, 12.38], [0.9, 10.498, 12.376], [1.97, 6.04, 12.442], [2.709, 8.668, 12.456], [5.213, 1.654, 12.471], [3.065, 0.815, 12.48], [5.889, 4.464, 12.539], [1.556, 4.22, 12.672], [0.534, 9.138, 14.491], [1.586, 4.18, 14.585], [5.078, 0.196, 14.498], [4.573, 8.161, 14.533], [2.813, 10.136, 14.515], [1.013, 1.198, 14.546], [3.27, 2.181, 14.582], [6.211, 6.186, 14.596], [5.558, 3.198, 14.586], [3.922, 5.2, 14.627], [2.239, 7.182, 14.612], [3.594, 3.71, 16.762], [5.911, 4.694, 16.768], [4.23, 6.662, 16.758], [1.915, 5.7, 16.783], [0.211, 7.673, 16.713], [4.796, 9.645, 16.684], [2.526, 8.644, 16.711], [0.781, 10.633, 16.688], [5.328, 1.73, 16.711], [3.055, 0.722, 16.704], [1.317, 2.698, 16.771], [3.914, 5.191, 18.953], [6.204, 6.177, 18.946], [4.502, 8.152, 18.883], [2.215, 7.156, 18.909], [0.494, 9.14, 18.86], [5.074, 0.237, 18.842], [2.783, 10.142, 18.838], [1.051, 1.243, 18.863], [5.622, 3.222, 18.924], [3.341, 2.225, 18.898], [1.623, 4.205, 18.949], [4.217, 6.658, 21.128], [0.176, 7.65, 21.071], [4.784, 9.654, 20.995], [2.501, 8.615, 20.999], [0.768, 10.646, 20.971], [5.349, 1.734, 21.038], [3.086, 0.742, 20.965], [1.347, 2.695, 21.086], [5.926, 4.676, 21.144], [3.617, 3.719, 21.117], [1.894, 5.678, 21.137]]}, "structure_relaxed_in_r2scan": {"lattice_angstrom": [[6.291, 0.0, 0.0], [0.0, 10.896, 0.0], [-1.517, -0.469, 36.189]], "species": ["V", "V", "V", "V", "V", "V", "V", "V", "V", "V", "V", "V", "V", "V", "N", "V", "V", "V", "V", "V", "V", "N", "N", "N", "V", "N", "N", "N", "N", "V", "Ga", "Ga", "Ga", "Ga", "N", "Ga", "N", "N", "Ga", "N", "N", "N", "N", "Ga", "N", "Ga", "Al", "Al", "Al", "Al", "Al", "Al", "Al", "Al", "N", "N", "N", "N", "N", "N", "N", "N", "Ga", "Ga", "Ga", "Ga", "Ga", "Ga", "Ga", "Ga", "N", "N", "N", "N", "N", "N", "N", "N", "Al", "Al", "Al", "Al", "Al", "Al", "Al", "Al", "N", "N", "N", "N", "N", "N", "N", "N", "Ga", "Ga", "Ga", "Ga", "Ga", "Ga", "Ga", "Ga", "N", "N", "N", "N", "N", "N", "N", "N", "Al", "Al", "Al", "Al", "Al", "Al", "Al", "Al", "N", "N", "N", "N", "N", "N", "N", "N", "Ga", "Ga", "Ga", "Ga", "Ga", "Ga", "Ga", "Ga", "N", "N", "N", "N", "N", "N", "N", "N", "Al", "Al", "Al", "Al", "Al", "Al", "Al", "Al", "N", "N", "N", "N", "N", "N", "N", "N", "V", "V", "V", "V", "V", "V", "V", "V", "V", "V", "V", "N", "V", "V", "V", "V", "V", "V", "V", "V", "V", "V", "V", "V", "V", "V", "V", "V", "V", "V", "V", "V", "V", "V", "V", "V", "V", "V", "V", "V", "V", "V", "V", "V", "V", "V", "V", "V", "V", "V", "V", "V", "V", "V", "V", "V"], "cartesian_positions_angstrom": [[4.227, 10.516, -13.307], [0.253, 0.619, -13.139], [2.036, 9.578, -13.243], [2.494, 1.617, -13.164], [0.788, 3.598, -13.141], [3.724, 7.604, -13.048], [5.446, 5.646, -13.041], [1.412, 6.624, -13.171], [4.803, 2.613, -13.063], [3.093, 4.61, -13.044], [6.034, 8.698, -12.955], [4.639, 11.539, -11.134], [2.38, 10.984, -11.115], [1.667, 8.318, -10.954], [4.668, 2.493, -11.095], [1.125, 4.845, -10.953], [4.86, 4.357, -10.784], [3.218, 6.375, -10.845], [5.894, 6.87, -10.818], [0.296, 2.177, -10.865], [2.819, 2.643, -10.755], [6.131, 8.776, -11.002], [1.432, 6.576, -9.997], [2.957, 4.529, -11.127], [4.249, 9.102, -10.942], [1.546, 1.231, -9.809], [0.178, 3.777, -9.77], [2.63, 9.448, -9.854], [4.686, 6.087, -9.708], [0.289, 10.437, -9.969], [0.038, 3.643, -7.864], [4.675, 6.324, -7.817], [3.053, 9.148, -7.938], [1.649, 0.994, -7.862], [0.059, 10.901, -7.337], [4.775, 0.883, -8.179], [6.293, 5.471, -7.236], [4.766, 2.675, -7.304], [1.552, 6.361, -7.949], [3.091, 5.4, -7.287], [3.208, 10.942, -7.284], [4.616, 8.172, -7.277], [1.542, 8.156, -7.252], [3.204, 3.577, -8.092], [1.622, 2.773, -7.219], [6.222, 9.019, -7.923], [6.292, 5.453, -5.357], [1.561, 8.166, -5.37], [0.009, 0.003, -5.418], [1.596, 2.738, -5.358], [3.126, 5.425, -5.391], [4.686, 8.178, -5.377], [3.173, 10.912, -5.394], [4.73, 2.707, -5.413], [4.702, 6.358, -4.808], [-0.018, 9.081, -4.815], [4.74, 0.905, -4.803], [0.005, 3.634, -4.798], [1.572, 6.353, -4.785], [3.128, 9.093, -4.801], [1.582, 0.906, -4.812], [3.168, 3.627, -4.79], [4.718, 6.356, -2.846], [0.0, 9.08, -2.846], [4.718, 0.908, -2.846], [0.0, 3.632, -2.846], [1.573, 6.356, -2.846], [3.145, 9.08, -2.846], [1.573, 0.908, -2.846], [3.145, 3.632, -2.846], [6.291, 5.448, -2.178], [1.573, 8.172, -2.178], [0.0, 0.0, -2.178], [1.573, 2.724, -2.178], [3.145, 5.448, -2.178], [4.718, 8.172, -2.178], [3.145, 10.896, -2.178], [4.718, 2.724, -2.178], [6.291, 5.448, -0.286], [1.573, 8.172, -0.286], [0.0, 0.0, -0.286], [1.573, 2.724, -0.286], [3.145, 5.448, -0.286], [4.718, 8.172, -0.286], [3.145, 10.896, -0.286], [4.718, 2.724, -0.286], [4.718, 6.356, 0.286], [0.0, 9.08, 0.286], [4.718, 0.908, 0.286], [0.0, 3.632, 0.286], [1.573, 6.356, 0.286], [3.145, 9.08, 0.286], [1.573, 0.908, 0.286], [3.145, 3.632, 0.286], [4.718, 6.356, 2.252], [0.0, 9.08, 2.252], [4.718, 0.908, 2.252], [0.0, 3.632, 2.252], [1.573, 6.356, 2.252], [3.145, 9.08, 2.252], [1.573, 0.908, 2.252], [3.145, 3.632, 2.252], [6.291, 5.448, 2.919], [1.573, 8.172, 2.919], [0.0, 0.0, 2.919], [1.573, 2.724, 2.919], [3.145, 5.448, 2.919], [4.718, 8.172, 2.919], [3.145, 10.896, 2.919], [4.718, 2.724, 2.919], [6.292, 5.45, 4.81], [1.572, 8.173, 4.81], [-0.004, -0.001, 4.803], [1.576, 2.727, 4.81], [3.146, 5.45, 4.812], [4.717, 8.172, 4.81], [3.144, 10.893, 4.806], [4.718, 2.724, 4.808], [4.721, 6.361, 5.388], [-0.002, 9.086, 5.395], [4.715, 0.903, 5.394], [-0.0, 3.63, 5.38], [1.572, 6.362, 5.39], [3.145, 9.082, 5.396], [1.568, 0.902, 5.384], [3.15, 3.633, 5.39], [1.562, 0.898, 7.33], [-0.003, 3.622, 7.336], [-0.006, 9.09, 7.349], [4.706, 0.911, 7.35], [3.143, 9.079, 7.353], [1.572, 6.357, 7.352], [4.725, 6.358, 7.348], [3.168, 3.634, 7.355], [1.58, 2.706, 7.966], [4.734, 2.705, 8.021], [3.148, 5.46, 7.999], [0.003, 5.435, 7.995], [4.723, 8.182, 8.019], [1.56, 8.189, 8.02], [3.127, 0.003, 8.029], [6.281, 0.008, 8.054], [1.613, 2.756, 9.824], [4.741, 2.726, 9.943], [4.712, 8.145, 9.909], [0.016, 5.414, 9.891], [1.572, 8.186, 9.903], [3.175, 5.456, 9.904], [3.104, 10.88, 9.907], [6.236, 0.04, 9.931], [3.174, 3.63, 10.347], [4.762, 6.355, 10.448], [1.547, 6.377, 10.436], [3.158, 9.083, 10.487], [0.049, 3.584, 10.472], [4.644, 0.864, 10.596], [-0.021, 9.118, 10.604], [1.554, 0.92, 10.655], [4.893, 9.667, 12.262], [0.218, 7.794, 12.334], [3.353, 3.609, 12.333], [4.245, 6.547, 12.44], [1.057, 2.36, 12.331], [0.902, 10.482, 12.37], [1.92, 6.0, 12.379], [2.739, 8.578, 12.426], [5.122, 1.623, 12.509], [3.03, 0.774, 12.509], [5.833, 4.384, 12.546], [1.502, 4.202, 12.629], [0.522, 9.116, 14.497], [1.554, 4.15, 14.547], [5.074, 0.162, 14.518], [4.542, 8.12, 14.536], [2.802, 10.108, 14.512], [0.979, 1.136, 14.567], [3.23, 2.131, 14.569], [6.178, 6.167, 14.559], [5.528, 3.171, 14.589], [3.899, 5.167, 14.592], [2.224, 7.174, 14.601], [3.539, 3.683, 16.69], [5.894, 4.681, 16.71], [4.197, 6.64, 16.701], [1.906, 5.684, 16.715], [0.186, 7.643, 16.653], [4.782, 9.632, 16.636], [2.532, 8.631, 16.652], [0.757, 10.592, 16.648], [5.321, 1.725, 16.665], [3.042, 0.675, 16.653], [1.311, 2.659, 16.723], [3.883, 5.168, 18.836], [6.188, 6.154, 18.821], [4.478, 8.143, 18.798], [2.228, 7.141, 18.818], [0.45, 9.108, 18.776], [5.05, 0.229, 18.782], [2.769, 10.118, 18.762], [1.013, 1.213, 18.793], [5.601, 3.233, 18.817], [3.311, 2.191, 18.809], [1.615, 4.18, 18.824], [4.204, 6.631, 20.974], [0.173, 7.632, 20.923], [4.753, 9.652, 20.902], [2.52, 8.589, 20.917], [0.72, 10.621, 20.864], [5.285, 1.734, 20.917], [3.031, 0.714, 20.861], [1.319, 2.665, 20.941], [5.912, 4.663, 20.947], [3.582, 3.7, 20.959], [1.924, 5.651, 20.954]]}}], "notes_on_the_results": {"notes": ["in cell 2 one or more of the contact's atoms have at least four N neighbours, as in their nitride, which the mixed layer's thickness can miss; the barrier is that of this reacted interface", "in cells 1, 2 and 3 the two interfaces together hold much more N than the semiconductor's formula gives, as the search could add and remove atoms; a real contact with less N to draw on could have another barrier", "in 1 of its 3 cells the two crystals have mixed, so the interface isn't abrupt: the barrier there is that of the mixed layer found, and not of the contact's own crystal and face, and the interface energy includes the heat of that reaction, as far as this thin cell and short search let it go", "the search could add or remove atoms at the chemical potentials given, as if from a reservoir, and the interface energy includes what that gained; had the two crystals been their only source, with pure elements left over or the alloy's proportions shifted, the same cells would give 0.37 J/m², or less if those elements reacted in turn"]}, "run_times": ["structure search with the learned potential PET-MAD, 7 runs (126 to 214 atoms): 407 to 1,053 s each on 16 vCPUs (AMD EPYC, Intel Xeon).", "r²SCAN relaxation in our DFT code, 3 runs (126 to 214 atoms): 366 to 1,149 s each on 16 vCPUs (AMD EPYC).", "r²SCAN single point in our DFT code (126 atoms): 980 s on 16 vCPUs (AMD EPYC).", "r²SCAN single point in our DFT code, 2 runs (129 to 214 atoms): 143 to 341 s each on 16 vCPUs (AMD EPYC)."]}